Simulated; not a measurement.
{"formula": "C6H14Cl2N2O2Pt", "space_group": "Pc", "property": "effective masses", "method": {"name": "r²SCAN+rVV10 without spin–orbit coupling or phonons, as the bare bands' conductivity masses, averaged over each edge's carriers at 300 K", "program": "The DFT code and BoltzTraP2 26.3.1"}, "notes": ["A carrier's mass is the harmonic mean over directions.", "The distance to the next band is the least at one k-point, among the states within 0.1 eV of the edge.", "A density-of-states mass gives the effective density of states at 300 K, and can lie under the conductivity mass where a band isn't parabolic.", "Spin–orbit coupling on its heavy atoms can change the masses markedly.", "Values are capped at 50 mₑ. A heavier mass is only rough, and the interpolation's noise can make it far too light.", "Coordinates of k are in the reciprocal axes of the conventional cell.", "The remaining notes are on the crystal's structure and ground state.", "In a crystal of molecules, the gap in r²SCAN+rVV10 was typically 35 to 45% narrower than by G₀W₀ in our tests.", "With spin–orbit coupling a gap in r²SCAN+rVV10 is usually too narrow, so it needn't be nearer the real one than the gap without."], "caution": "Some of these results are doubtful; see the notes after them.", "values": {"electron_mass_mₑ": 6.0, "electron_masses_by_direction_mₑ": {"at 18° from [101]": 2.3, "along b": 16, "at 24° from a": "over 50"}, "electron_density_of_states_mass_mₑ": 10, "effective_density_of_conduction_states_at_300_K_per_cm3": 8.5e+20, "conduction_bottom_at": "Γ", "distance_to_the_next_conduction_band_eV": 0.0, "hole_mass_mₑ": 34, "hole_masses_by_direction_mₑ": {"along a": 16, "normal to the ab plane": 40, "along b": "over 50"}, "hole_density_of_states_mass_mₑ": 13, "effective_density_of_valence_states_at_300_K_per_cm3": 1.2e+21, "valence_top_at": "zone-boundary point k = (0.5, 0.5, 0)", "distance_to_the_next_valence_band_eV": 0.0}, "structure": {"cell": {"a": 4.238, "b": 10.364, "c": 12.509, "beta": 103.48}, "sites": [["N", "2a", 0, 0.1143, 0], ["N", "2a", 0.3489, 0.2905, 0.2869], ["H", "2a", 0.0808, 0.2003, 0.3741], ["H", "2a", 0.0963, 0.2431, 0.5713], ["H", "2a", 0.1944, 0.4341, 0.7968], ["H", "2a", 0.241, 0.4418, 0.4703], ["H", "2a", 0.3854, 0.2973, 0.9666], ["H", "2a", 0.4359, 0.2198, 0.8458], ["H", "2a", 0.3986, 0.3422, 0.6518], ["H", "2a", 0.504, 0.195, 0.5965], ["H", "2a", 0.6319, 0.3814, 0.4843], ["H", "2a", 0.6351, 0.3802, 0.2163], ["H", "2a", 0.687, 0.0082, 0.4249], ["H", "2a", 0.8653, 0.3963, 0.8565], ["H", "2a", 0.9165, 0.3131, 0.7379], ["H", "2a", 0.9466, 0.0851, 0.836], ["Pt", "2a", 0.1712, 0.2002, 0.1463], ["C", "2a", 0.0437, 0.3559, 0.8156], ["C", "2a", 0.0581, 0.144, 0.907], ["C", "2a", 0.256, 0.2555, 0.8889], ["C", "2a", 0.262, 0.2752, 0.3774], ["C", "2a", 0.3438, 0.2787, 0.5805], ["C", "2a", 0.3811, 0.3516, 0.4786], ["O", "2a", 0.5748, 0.3867, 0.2876], ["O", "2a", 0.7922, -0.0106, 0.5019], ["Cl", "2a", 0.4214, 0.0153, 0.226], ["Cl", "2a", 0.9091, 0.3923, 0.0866]], "relaxed_in": "r²SCAN+rVV10", "starting_structure": "a measured one from the Crystallography Open Database"}, "ground_state": {"method": "r²SCAN+rVV10", "program": "dft", "energy_above_hull_meV_per_atom": 320, "magnetic_order": "none"}, "notes_on_the_results": {"notes": ["Electrons, whose edge lies at Γ: 2.32 mₑ at 18° from [101], 16.3 along b and 160 at 24° from a, with a harmonic mean of 6.03. Their density-of-states mass, with all bands and valleys, is 10.5 mₑ. At the edge's own wavevector, the next band lies 0.21 eV higher. Among the states within 0.1 eV of the edge, that vertical distance falls to zero.", "Holes, whose edge lies at the zone-boundary point k = (0.5, 0.5, 0): 16.5 mₑ along a, 40.2 normal to the ab plane and 310 along b, with a harmonic mean of 33.9. Their density-of-states mass, with all bands and valleys, is 13.0 mₑ. At the edge's own wavevector, the next band lies 0.05 eV lower. Among the states within 0.1 eV of the edge, that vertical distance falls to zero.", "With spin–orbit coupling the conduction bottom is at a point near k = (0.08, 0, −0.25), so the electrons' masses may differ from these.", "The remaining notes are on the crystal's structure and ground state.", "The crystal's relaxation moved far from the starting structure.", "Its volume ends 6% smaller than in the measured structure from which it began. The calculation leaves out thermal and zero-point expansion."], "on_the_method": {"known_error": "We have no test on crystals of molecules or on bands as narrow as its electrons' and holes', whose masses depend strongly on the functional, and whose real carriers often hop as small polarons."}}, "run_times": {"this_property": ["r²SCAN+rVV10 single point with band energies, 7 runs (54 atoms, 20 k-points): from 10 s (bands at 1 k-point) to 2.3 min (bands at 320 k-points) on 16 vCPUs (Intel Xeon), summing to 8.6 min.", "BoltzTraP2, band interpolation and Boltzmann transport (54 atoms, 10 bands, 562 irreducible k-points): 15 s on 4 vCPUs (AMD EPYC).", "Together these used 2.3 vCPU-hours."]}}